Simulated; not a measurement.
{"formula": "AgCuAl2S4", "space_group": "I-42m", "property": "elastic stiffness", "method": {"name": "r²SCAN, from the stresses under strains of about 1% with the atoms relaxed, at 0 K", "program": "dft", "known_error": "In our tests of r²SCAN on semiconductors and insulators without moments, the bulk modulus was typically 6% from the measured one (167 crystals), and the shear modulus 4%, mostly too high (57)."}, "notes": ["The constants are the independent ones, in Voigt's notation, with x along a and y in the plane of a and b.", "The first three moduli are a polycrystal's, as Hill's means of Reuss's and Voigt's bounds, and they give the sound speeds and the Debye temperature. The hydrostatic bulk modulus is a single crystal's, in the limit of zero pressure. The minimum conductivity is Cahill's estimate of what vibrations alone would carry in the same solid fully disordered, at high temperature, and isn't the crystal's.", "An elastically stable crystal can still have unstable vibrations.", "The remaining notes are on the crystal's structure and ground state.", "r²SCAN puts Cu's and Ag's filled d levels too high, so such a compound's gap is typically 0.6 to 1.1 eV too narrow, and can close."], "structure": {"cell": {"a": 5.307, "c": 11.192}, "sites": [["Ag", "2a", 0, 0, 0], ["Cu", "2b", 0, 0, 0.5], ["Al", "4d", 0, 0.5, 0.25], ["S", "8i", 0.2329, 0.2329, 0.3651]], "relaxed_in": "r²SCAN", "starting_structure": "a calculated one from the Alexandria database"}, "values": {"bulk_modulus_GPa": 80.7, "shear_modulus_GPa": 28.1, "young_modulus_GPa": 75.5, "poisson_ratio": 0.34, "elastically_stable": true, "elastic_constants_GPa": {"C11": 106, "C12": 73.2, "C13": 66.6, "C33": 102, "C44": 34.8, "C66": 44.9}, "density_g_per_cm3": 3.73, "hydrostatic_bulk_modulus_GPa": 80.6, "bulk_modulus_bounds_GPa": [80.6, 80.8], "shear_modulus_bounds_GPa": [26.1, 30.1], "universal_anisotropy_index": 0.78, "bulk_over_shear_modulus": 2.87, "young_moduli_along_x_y_z_GPa": [48.7, 48.7, 52.5], "linear_compressibilities_along_x_y_z_per_TPa": [3.75, 3.75, 4.92], "longitudinal_sound_speed_km_per_s": 5.63, "transverse_sound_speed_km_per_s": 2.75, "mean_sound_speed_km_per_s": 3.08, "debye_temperature_K": 340, "minimum_lattice_thermal_conductivity_W_per_m_K": 0.85}, "ground_state": {"method": "r²SCAN", "program": "dft", "energy_above_hull_meV_per_atom": 39, "magnetic_order": "none"}, "run_times": {"this_property": ["r²SCAN relaxation in a fixed cell for the elastic constants, 2 runs (8 atoms, 147 k-points, 5 steps): 13 s each on 16 vCPUs (AMD EPYC).", "r²SCAN relaxation in a fixed cell for the elastic constants, 3 runs (8 atoms, 147 k-points): from 5 s (1 step) to 28 s (5 steps) on 4 vCPUs (AMD EPYC), summing to 60 s.", "Together these used 11 vCPU-minutes."]}}